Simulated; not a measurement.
{"material": "amorphous WO₃", "defect": "Cl in place of O", "method": "These results are calculated by density functional theory, in the hybrid HSE06 unless a key names another functional. The film is modelled by 6 periodic cells, with no surface, which were chosen from 7 for a low energy and a wide gap. First the learned potential PET-MAD-S 1.6 quenched them from the melt at about 70 K/ps, with springs to keep hot anions from pairing. r²SCAN then aged each by keeping whichever of over 100 local disturbances lowered it, and r²SCAN+rVV10 relaxed it to zero stress. Plain r²SCAN then relaxed its atoms once more. Each site is a random O atom of a cell. The film only relaxes about the defect, and isn't melted or annealed with it, so an impurity that was there during growth may be bonded otherwise. Our plane-wave PAW DFT code relaxed each charge at fixed volume and spin, first in r²SCAN (500 eV) from distorted starts and from the neighbouring charges' structures, and then in HSE06 (450 eV) from the best of those, at Γ. Spin–orbit coupling and zero-point motion are left out. Charged cells have Kumagai and Oba's correction, and vertical levels that of Gake et al., both in our own code, with the film's dielectric constants from perturbation theory in r²SCAN, at Γ in one to three of its cells.", "known_error": "In our tests, mostly on vacancies, H and main-group guests in oxides and nitrides, a site's thermodynamic level in HSE06 moved by 0.05 eV in VASP at the same structures (root mean square), by 0.2 in a cell four times as large, and by 0.2 with 60% more starts, which moved a mean of six sites by 0.1. Most hardly moved, and a few by 1 eV or more. Those starts moved HSE06's vertical levels by 0.4 eV, and formation energies in both HSE06 and r²SCAN by 0.2, apart from two sites in Si₃N₄. Where we compared them, HSE06's gaps of such cells lay from about 1.5 eV under measured ones (SiO₂ and AlN) to about 1 over (Nb₂O₅), so whether a level near an edge is in a real film's gap isn't settled.", "check_against_measurements": "In HSE06, eleven vertical levels in amorphous oxides were 0.9 eV from measured absorption, photoemission and detrapping energies (root mean square), which misses our bar of 0.6, though an absorption also has the attraction that these leave out. The error in a change was 1.2 eV, against 2.1 for predicting none. HSE06's thermodynamic levels in two silicate glasses failed against redox potentials in melts: under 80% of pairs were in order, and changes were worse than predicting none. A melt compensates each charge and these cells don't, and the errors follow the defect's charge, by about 1 eV for each unit.", "definitions": "A level is the Fermi level at which two relaxed charges are equal in energy, whatever barrier lies between them. A vertical level keeps the atoms of its first charge, and has no attraction between electron and hole. Each method's edges are its own highest filled and lowest empty levels of the same cell with nothing added. They can be tail states, and they and the film's own traps can lie on the miscoordinated atoms that a fast quench leaves. U is the level at which a charge gains an electron less that at which it loses one. It is given only at sites where every carrier is on or beside the defect, so its mean needn't be the difference of the mean levels. A carrier counts as spread if under about half of it lies in a sphere of 15 atoms' volume. So small a cell can't hold a shallow, hydrogen-like state. A state with no unpaired electron is spin-restricted. Each method has its own state of each charge, which is the lowest that it found, except that one with a spread carrier has to be 0.7 eV lower to count, and one with a carrier trapped elsewhere 0.5 eV. Charges that weren't tried can be lower, as the film itself can trap further carriers. A bond is any contact within 0.45 Å of the covalent radii's sum that no third atom bridges at over 80°. Formation energies have the Fermi level at the method's own valence edge, and exchange atoms with Cl₂ molecules and O₂ molecules. They leave out what the glass itself gained, where undoing the defect shows a gain. An atom's spin or share is that in its Voronoi cell.", "charges_tried": ["+1", "0", "−1"], "site": "1 of 6", "place_angstrom": [5.25, 1.82, 5.08], "bonds_of_the_O_that_was_there_in_r2scan": "W at 1.85, W at 1.96 Å", "the_host_cells_atoms_by_number_of_bonds_in_r2scan": {"O": {"1": 15, "2": 64, "3": 2}, "W": {"4": 1, "5": 11, "6": 15}}, "structure_before_relaxing_made_from_the_r2scan_host": {"lattice_angstrom": [[7.698, -0.561, 0.898], [-0.561, 14.321, 0.004], [0.907, 0.011, 14.801]], "positions_angstrom": {"O1": [1.35, 9.5, 7.92], "O2": [3.73, 1.76, 2.95], "O3": [6.06, 6.35, 1.94], "O4": [3.58, 9.76, 12.14], "O5": [6.29, 10.19, 11.89], "O6": [10.1, 3.61, 9.81], "O7": [5.3, 1.0, 10.21], "O8": [7.81, 2.11, 10.06], "O9": [10.26, 9.09, 4.66], "O10": [-0.92, -0.09, 4.93], "O11": [8.85, 5.37, 15.01], "O12": [6.98, 7.35, 10.54], "O13": [1.47, 10.93, 5.85], "O14": [10.16, 1.88, 11.82], "O15": [6.04, 0.47, 13.98], "O16": [12.64, 7.96, 5.04], "O17": [3.41, 7.59, 2.33], "O18": [2.94, 11.73, 7.85], "O19": [9.33, 4.67, 7.25], "O20": [7.71, 2.51, 12.82], "O21": [6.68, 5.74, 7.9], "O22": [13.32, 10.51, 4.89], "O23": [8.38, 12.3, 5.19], "O24": [4.68, 11.65, 13.75], "O25": [2.79, 12.42, 12.19], "O26": [9.25, 10.91, 2.98], "O27": [7.54, -0.59, 10.08], "O28": [14.45, 11.84, 2.8], "O29": [15.32, 9.04, 5.65], "O30": [7.5, 1.92, 3.49], "O31": [13.77, 7.51, 7.34], "O32": [2.96, 8.09, 13.92], "O33": [8.05, 4.69, 2.91], "O34": [3.86, 0.63, 12.33], "O35": [0.86, 11.74, 9.44], "O36": [11.8, 11.4, 2.44], "O37": [4.53, 11.26, 10.05], "O38": [1.59, 0.71, 1.72], "O39": [5.66, 7.35, 14.58], "O40": [6.41, 5.96, 4.95], "O41": [5.16, 14.16, 3.34], "O42": [6.26, 4.53, 14.89], "O43": [10.97, 11.66, 4.98], "O44": [2.15, 10.61, 14.28], "O45": [1.21, 7.3, 3.85], "O46": [2.71, 8.28, 6.01], "O47": [2.48, 6.06, 0.59], "O48": [1.61, 8.01, 11.43], "O49": [3.02, 2.79, 6.29], "O50": [3.92, 9.3, 8.51], "O51": [3.57, -0.01, 6.26], "O52": [0.04, 13.15, 12.0], "O53": [5.75, 1.41, 7.74], "O54": [0.39, 8.53, 13.76], "O55": [9.5, 4.7, 12.18], "O56": [-0.97, 11.02, 7.58], "O57": [8.79, 0.45, 14.3], "O58": [4.68, 4.62, 6.33], "O59": [1.46, 1.26, 4.37], "O60": [5.32, 12.97, 8.17], "O61": [3.41, 4.15, 13.48], "O62": [2.15, 3.82, 3.98], "O63": [4.08, 6.82, 7.68], "O64": [5.48, 3.75, 3.25], "O65": [5.77, 1.68, 1.38], "O66": [7.61, 4.64, 10.55], "O67": [0.95, 3.47, 14.45], "O68": [15.32, 14.36, 8.68], "O69": [1.82, 7.13, 9.02], "O70": [3.18, 13.22, 14.75], "O71": [7.22, 6.05, 12.89], "O72": [12.82, 10.08, 7.37], "O73": [0.56, 13.01, 6.88], "O74": [9.86, 2.79, 2.2], "O75": [3.35, 1.48, 8.54], "O76": [2.06, 13.84, 10.21], "O77": [3.59, 6.15, 4.65], "O78": [10.97, 9.08, 1.63], "O79": [5.22, 13.01, 11.88], "O80": [1.01, 10.56, 11.9], "W81": [2.88, 4.51, 5.45], "W82": [3.47, 1.08, 10.26], "W83": [5.54, 6.21, 6.75], "W84": [8.1, 6.28, 11.2], "W85": [1.76, 9.12, 12.82], "W86": [7.0, 0.78, 9.23], "W87": [1.99, 2.05, 2.68], "W88": [13.01, 11.81, 3.7], "W89": [4.63, 11.38, 8.18], "W90": [3.36, 11.4, 15.31], "W91": [4.3, 1.49, 6.63], "W92": [13.62, 8.93, 6.13], "W93": [6.47, 5.24, 3.3], "W94": [7.61, 1.66, 14.37], "W95": [0.75, 11.34, 7.63], "W96": [2.8, 7.82, 4.11], "W97": [1.26, 12.29, 11.23], "W98": [5.77, 1.7, 3.2], "W99": [4.83, 11.04, 11.89], "W100": [2.71, 8.23, 7.85], "W101": [3.22, 7.78, 0.5], "W102": [7.18, 5.96, 14.72], "W103": [0.7, -0.03, 5.43], "W104": [4.22, 13.72, 13.23], "W105": [9.05, 3.36, 11.13], "W106": [2.44, 4.53, 14.81], "W107": [9.48, 10.79, 4.98], "Cl108": [5.25, 1.82, 5.08]}}, "gap_in_hse06_ev": 3.86, "gap_in_r2scan_ev": 2.8, "levels": [{"charges": "+1/0", "above_valence_edge_in_hse06_ev": 3.49, "below_conduction_edge_in_hse06_ev": 0.37, "above_valence_edge_in_r2scan_ev": 2.62, "notes_on_hse06": ["Here a carrier lies mainly on the film's atoms beyond the defect's first neighbours at charge 0, in a trap that the film has anyway or that the defect made."]}, {"charges": "0/−1", "above_valence_edge_in_hse06_ev": 3.65, "below_conduction_edge_in_hse06_ev": 0.2, "above_valence_edge_in_r2scan_ev": 2.88, "notes_on_hse06": ["Here a carrier lies mainly on the film's atoms beyond the defect's first neighbours at charge 0 and −1, in a trap that the film has anyway or that the defect made."]}], "states_in_hse06": [{"charge": "+1", "unpaired_electrons": 0, "lowest_of_the_charges_tried_at_fermi_levels": "below 3.49 eV", "formation_energy_in_hse06_ev": -1.29, "formation_energy_in_r2scan_ev": -0.64, "correction_included_in_hse06_ev": 0.1, "bonds_of_the_added_Cl": "W at 2.48, W at 2.52 Å", "unpaired_electrons_tried_in_either_method": [0], "starts": {"HSE06": 1, "r²SCAN": 8}, "largest_force_ev_per_angstrom": 0.041, "relaxed_positions_of_atoms_that_moved_over_0.15_angstrom": {"O2": [3.71, 1.96, 3.27], "O7": [5.29, 1.17, 10.32], "O17": [3.1, 7.59, 2.31], "O28": [14.42, 11.99, 3.03], "O30": [7.48, 1.83, 3.35], "O38": [1.82, 0.73, 1.78], "O39": [5.71, 7.4, 14.73], "O40": [6.3, 5.85, 4.91], "O41": [4.93, 14.25, 3.29], "O45": [1.04, 7.43, 4.08], "O47": [2.55, 5.99, 0.43], "O51": [3.51, 0.05, 6.4], "O53": [5.64, 1.32, 7.92], "O56": [-0.9, 10.86, 7.66], "O58": [4.5, 4.71, 6.29], "O60": [5.36, 12.83, 8.04], "O61": [3.3, 4.02, 13.43], "O62": [1.99, 3.75, 3.98], "O64": [5.59, 3.74, 3.0], "O65": [5.53, 1.69, 1.2], "O72": [12.84, 9.93, 7.41], "O75": [3.25, 1.53, 8.73], "O77": [3.39, 6.09, 4.51], "W82": [3.52, 1.12, 10.58], "W87": [1.54, 2.14, 2.64], "W91": [4.03, 1.51, 7.06], "W98": [5.4, 1.73, 2.95], "Cl108": [5.76, 2.16, 5.41]}}, {"charge": "0", "unpaired_electrons": 1, "carriers": "some trapped elsewhere in the film", "lowest_of_the_charges_tried_at_fermi_levels": "above 3.49 eV and below 3.65 eV", "formation_energy_in_hse06_ev": 2.2, "formation_energy_in_r2scan_ev": 1.97, "bonds_of_the_added_Cl": "W at 2.50, W at 2.53 Å", "atoms_with_most_spin": [{"atom": "W96", "spin": 0.26, "from_the_added_atom_angstrom": 6.5, "bonds": "O at 1.68, O at 1.89, O at 1.90, O at 1.95, O at 1.99, O at 2.29 Å"}, {"atom": "W107", "spin": 0.22, "from_the_added_atom_angstrom": 6.3, "bonds": "O at 1.72, O at 1.84, O at 1.92, O at 1.95, O at 1.95, O at 2.26 Å"}, {"atom": "W90", "spin": 0.15, "from_the_added_atom_angstrom": 7.4, "bonds": "O at 1.77, O at 1.83, O at 1.88, O at 1.96, O at 2.04, O at 2.09 Å"}, {"atom": "W101", "spin": 0.14, "from_the_added_atom_angstrom": 7.8, "bonds": "O at 1.75, O at 1.81, O at 1.83, O at 1.89, O at 1.90 Å"}], "other_minima": [{"uncorrected_energy_over_this_in_hse06_ev": 0.1, "unpaired_electrons": 1}, {"uncorrected_energy_over_this_in_hse06_ev": 0.59, "unpaired_electrons": 1, "carriers": "on or beside the defect"}], "unpaired_electrons_tried_in_either_method": [1], "starts": {"HSE06": 4, "r²SCAN": 14}, "largest_force_ev_per_angstrom": 0.034, "relaxed_positions_of_atoms_that_moved_over_0.15_angstrom": {"O1": [1.53, 9.5, 7.98], "O2": [3.52, 2.0, 3.29], "O4": [3.61, 9.84, 12.02], "O7": [5.26, 1.32, 10.32], "O8": [7.98, 2.09, 10.0], "O9": [10.21, 9.03, 4.83], "O10": [-1.29, -0.47, 4.15], "O13": [1.28, 10.8, 5.87], "O14": [10.13, 1.98, 11.95], "O16": [12.53, 7.65, 4.98], "O17": [2.92, 7.58, 2.29], "O18": [3.1, 11.66, 7.68], "O19": [9.1, 4.54, 7.24], "O21": [6.54, 5.35, 7.84], "O22": [13.06, 10.22, 4.88], "O23": [8.07, 12.07, 5.28], "O27": [7.1, -0.54, 9.86], "O28": [14.39, 11.97, 3.33], "O29": [15.22, 8.86, 5.51], "O30": [7.31, 1.68, 3.24], "O31": [13.79, 7.24, 7.24], "O35": [1.06, 11.79, 9.4], "O36": [11.87, 11.37, 2.6], "O37": [4.66, 11.43, 9.91], "O38": [1.77, 0.66, 1.8], "O39": [5.73, 7.41, 14.79], "O40": [6.19, 5.69, 4.93], "O41": [4.64, 14.26, 3.06], "O43": [10.78, 11.65, 5.08], "O45": [0.94, 7.42, 4.16], "O46": [2.81, 8.03, 6.11], "O47": [2.54, 5.96, 0.41], "O49": [2.81, 2.64, 6.19], "O51": [3.72, -0.01, 6.55], "O52": [0.07, 13.19, 11.84], "O53": [5.57, 1.73, 7.96], "O56": [-0.87, 10.88, 7.66], "O58": [4.29, 4.65, 6.33], "O59": [1.01, 0.94, 4.32], "O60": [5.69, 12.58, 7.48], "O61": [3.25, 3.93, 13.5], "O62": [1.66, 3.58, 4.04], "O63": [4.21, 6.78, 7.93], "O64": [5.5, 3.73, 2.96], "O65": [5.33, 1.82, 1.11], "O67": [0.76, 3.51, 14.52], "O68": [14.84, 14.26, 8.43], "O70": [3.33, 13.2, 14.82], "O72": [12.82, 9.68, 7.34], "O74": [9.68, 2.73, 2.24], "O75": [3.17, 1.56, 8.75], "O76": [2.19, 13.92, 10.28], "O77": [3.21, 5.89, 4.39], "W81": [2.57, 4.41, 5.36], "W82": [3.5, 1.16, 10.6], "W83": [5.41, 6.05, 6.81], "W86": [6.92, 0.97, 9.13], "W87": [1.36, 2.04, 2.66], "W88": [12.88, 11.8, 4.04], "W89": [4.73, 11.2, 8.04], "W90": [3.51, 11.33, 15.36], "W91": [3.96, 1.57, 7.08], "W92": [13.55, 8.63, 6.01], "W96": [2.59, 7.72, 4.16], "W98": [5.18, 1.71, 2.87], "W103": [0.09, -0.32, 5.22], "W107": [9.38, 10.67, 4.94], "Cl108": [5.65, 2.07, 5.33]}}, {"charge": "−1", "unpaired_electrons": 2, "carriers": "some trapped elsewhere in the film", "lowest_of_the_charges_tried_at_fermi_levels": "above 3.65 eV", "formation_energy_in_hse06_ev": 5.85, "formation_energy_in_r2scan_ev": 4.85, "correction_included_in_hse06_ev": 0.06, "bonds_of_the_added_Cl": "W at 2.45, W at 2.54 Å", "atoms_with_most_spin": [{"atom": "W87", "spin": 0.56, "from_the_added_atom_angstrom": 4.1, "bonds": "O at 1.68, O at 1.96, O at 1.96, O at 2.05, O at 2.15, O at 2.18 Å"}, {"atom": "W96", "spin": 0.26, "from_the_added_atom_angstrom": 6.5, "bonds": "O at 1.68, O at 1.89, O at 1.91, O at 1.94, O at 1.99, O at 2.29 Å"}, {"atom": "W107", "spin": 0.24, "from_the_added_atom_angstrom": 6.3, "bonds": "O at 1.72, O at 1.84, O at 1.93, O at 1.93, O at 1.95, O at 2.26 Å"}, {"atom": "W98", "spin": 0.15, "from_the_added_atom_angstrom": 2.5, "bonds": "O at 1.79, O at 1.80, O at 1.81, O at 1.97, O at 2.10, Cl at 2.54 Å"}], "other_minima": [{"uncorrected_energy_over_this_in_hse06_ev": 0.17, "unpaired_electrons": 0}], "unpaired_electrons_tried_in_either_method": [0, 2], "starts": {"HSE06": 2, "r²SCAN": 22}, "largest_force_ev_per_angstrom": 0.017, "relaxed_positions_of_atoms_that_moved_over_0.15_angstrom": {"O1": [1.5, 9.49, 8.01], "O2": [3.62, 2.09, 3.17], "O4": [3.62, 9.84, 12.01], "O7": [5.27, 1.31, 10.34], "O8": [7.98, 2.09, 9.98], "O9": [10.2, 9.03, 4.83], "O10": [-1.31, -0.5, 4.15], "O13": [1.27, 10.78, 5.87], "O14": [10.15, 1.98, 11.97], "O16": [12.52, 7.65, 4.98], "O17": [2.93, 7.57, 2.3], "O18": [3.09, 11.65, 7.68], "O19": [9.1, 4.56, 7.26], "O21": [6.54, 5.39, 7.87], "O22": [13.05, 10.22, 4.89], "O23": [8.03, 12.03, 5.28], "O27": [7.13, -0.55, 9.87], "O28": [14.39, 11.95, 3.32], "O29": [15.21, 8.83, 5.5], "O30": [7.29, 1.77, 3.27], "O31": [13.77, 7.24, 7.24], "O35": [1.05, 11.8, 9.4], "O36": [11.87, 11.36, 2.6], "O37": [4.65, 11.42, 9.91], "O38": [1.8, 0.61, 1.77], "O39": [5.77, 7.44, 14.82], "O40": [6.22, 5.67, 4.97], "O41": [4.63, 14.24, 3.07], "O43": [10.76, 11.65, 5.09], "O44": [2.3, 10.63, 14.27], "O45": [0.94, 7.41, 4.14], "O46": [2.78, 8.06, 6.12], "O47": [2.6, 5.97, 0.39], "O49": [2.79, 2.64, 6.22], "O51": [3.69, -0.01, 6.56], "O52": [0.07, 13.17, 11.85], "O53": [5.56, 1.7, 7.99], "O56": [-0.89, 10.88, 7.67], "O58": [4.31, 4.62, 6.36], "O59": [1.0, 0.89, 4.31], "O60": [5.67, 12.59, 7.5], "O61": [3.33, 3.94, 13.46], "O62": [1.68, 3.62, 4.07], "O63": [4.18, 6.78, 7.9], "O64": [5.55, 3.78, 2.94], "O65": [5.47, 1.76, 1.09], "O68": [14.84, 14.25, 8.43], "O70": [3.35, 13.19, 14.81], "O72": [12.82, 9.68, 7.35], "O74": [9.68, 2.72, 2.16], "O75": [3.18, 1.57, 8.76], "O76": [2.17, 13.92, 10.29], "O77": [3.24, 5.92, 4.45], "W81": [2.58, 4.42, 5.39], "W82": [3.5, 1.16, 10.6], "W83": [5.42, 6.04, 6.81], "W86": [6.92, 0.95, 9.13], "W87": [1.51, 2.0, 2.66], "W88": [12.88, 11.81, 4.05], "W89": [4.72, 11.2, 8.04], "W90": [3.52, 11.32, 15.37], "W91": [3.96, 1.57, 7.08], "W92": [13.54, 8.63, 6.01], "W96": [2.59, 7.72, 4.17], "W98": [5.36, 1.7, 2.87], "W103": [0.08, -0.32, 5.22], "W107": [9.36, 10.66, 4.94], "Cl108": [5.64, 2.08, 5.37]}}]}